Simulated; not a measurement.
{"formula": "GaMoF6", "space_group": "R-3", "property": "Bader charges", "method": {"name": "r²SCAN+U (U = 2.7 eV on Mo), with Bader's analysis of the density", "program": "our DFT code", "known_error": "In our tests on over 100 crystals, our DFT code's and VASP's mean charges of an element differed by 0.01 e in the median, and by about 0.3 e at most, in perchlorates, where our DFT code's match a calculation with all the electrons."}, "notes": ["A Bader charge is not an oxidation state: in a salt it's usually smaller, and in an alloy it also counts how the atoms share the space.", "Our own script averages the atoms' charges, and gives any maximum of the density on a bond between two like atoms of a non-metal or metalloid to those atoms.", "The remaining notes are on the crystal's structure and ground state.", "The gap in r²SCAN+U may be too narrow, but a U on Mo or W can also open a gap in a crystal that is really a metal.", "r²SCAN+U can choose the wrong magnetic order, or give one to a crystal that really has none."], "caution": "The crystal's structure or ground state is in some doubt; see the notes after the results.", "structure": {"cell": {"a": 5.059, "c": 13.78}, "sites": [["Ga", "3a", 0, 0, 0], ["Mo", "3b", 0, 0, 0.5], ["F", "18f", 0.0181, 0.3748, 0.746]], "relaxed_in": "r²SCAN+U (U = 2.7 eV on Mo)", "starting_structure": "a calculated one, made by putting other elements into a structure from the Materials Project or the Crystallography Open Database and relaxing it with the learned potential PET-OMat"}, "values": {"mean_charges_e": {"Ga": 2.24, "Mo": 2.24, "F": -0.75}, "mean_basin_volumes_Å3": {"Ga": 6.4, "Mo": 12.8, "F": 13.8}}, "ground_state": {"method": "r²SCAN+U", "program": "our DFT code", "energy_above_hull_meV_per_atom": 0, "magnetic_order": "ferromagnetic", "kind_of_order_is_decided_in_this_method": false}, "notes_on_the_results": {"notes": ["The remaining notes are on the crystal's structure and ground state.", "The magnetic order is undecided, since the lowest states are too close to rank with confidence.", "The gap depends on the order: in r²SCAN+U and on the same k-points, another state, with opposed spins and no net moment, has a gap that is 0.12 eV wider."]}, "run_times": {"this_property": ["Our DFT code, r²SCAN+U single point with Bader charges (8 atoms, 8×8×8 k-mesh, spin-polarised): 35 s on 4 vCPUs (AMD EPYC)."]}}